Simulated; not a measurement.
{"formula": "NaBa2AcTe4", "space_group": "P2/m", "property": "electric field gradients and quadrupole couplings", "method": {"name": "r²SCAN+rVV10", "program": "dft", "known_error": "In our tests on 74 crystals, 83 quadrupole couplings of various elements lay typically 10% from the measured ones, and within 25% four times in five, though small ones can be far off."}, "notes": ["The gradients are for atoms at rest. Vzz is the tensor's principal value of largest size. A coupling is the size of eQVzz/h, for the isotope's tabulated quadrupole moment Q (Stone, IAEA, INDC(NDS)-0833, 2021). A site's number counts its element's sites in the structure's order.", "Spin–orbit coupling is left out, which can move the gradients at and beside Te. In our tests it moved some heavy elements' by next to nothing, and Bi's in Bi₂Se₃ by over half.", "We haven't compared a gradient at Ac with measurement, so the known error doesn't cover it.", "The remaining notes are on the crystal's structure and ground state.", "The gap in r²SCAN+rVV10 is typically 20 to 30% too narrow, by our tests.", "With spin–orbit coupling a gap in r²SCAN+rVV10 is usually too narrow, so it needn't be nearer the real one than the gap without."], "values": {"sites": {"Na": {"Vzz_1e21_V_per_m2": 0.096, "asymmetry": 0.3, "Vzz_axis": "at 23° to its shortest bond (to Te)", "isotope": "23Na", "quadrupole_coupling_size_MHz": 0.242, "highest_NQR_line_MHz": 0.123}, "Ba1": {"Vzz_1e21_V_per_m2": -3.16, "asymmetry": 0.32, "isotope": "137Ba", "quadrupole_coupling_size_MHz": 18.1, "highest_NQR_line_MHz": 9.18}, "Ba2": {"Vzz_1e21_V_per_m2": 2.51, "asymmetry": 0.38, "isotope": "137Ba", "quadrupole_coupling_size_MHz": 14.3, "highest_NQR_line_MHz": 7.33}, "Ac": {"Vzz_1e21_V_per_m2": -10.0, "asymmetry": 0.42}, "Te1": {"Vzz_1e21_V_per_m2": -4.78, "asymmetry": 0.28}, "Te2": {"Vzz_1e21_V_per_m2": 1.38, "asymmetry": 0.57}}}, "structure": {"cell": {"a": 8.303, "b": 4.856, "c": 8.353, "beta": 109.06}, "sites": [["Na", "1a", 0, 0, 0], ["Ba", "1f", 0, 0.5, 0.5], ["Ba", "1g", 0.5, 0, 0.5], ["Ac", "1e", 0.5, 0.5, 0], ["Te", "2m", 0.2544, 0, 0.7658], ["Te", "2n", 0.2491, 0.5, 0.2369]], "relaxed_in": "r²SCAN+rVV10", "starting_structure": "a calculated one from the Alexandria database"}, "ground_state": {"method": "r²SCAN+rVV10", "program": "dft", "energy_above_hull_meV_per_atom": 29, "magnetic_order": "none"}, "run_times": {"this_property": ["r²SCAN+rVV10 single point with electric field gradients (8 atoms, 120 k-points): 49 s on 4 vCPUs (Intel Xeon)."]}}